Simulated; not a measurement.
{"formula": "LiGaCl4", "space_group": "P2_1/c", "property": "refractive index and optical absorption", "method": {"name": "r²SCAN by independent particles, moved to HSE06's gap, without excitons, local fields, phonons or spin–orbit coupling", "program": "dft", "known_error": "In our tests on 54 crystals with direct gaps over 1.2 eV, it missed the refractive index measured below the gap by 3% on average, while Abbe numbers were about a quarter too high, and absorption near the edge was often only half the measured."}, "notes": ["The onsets rest on HSE06's gap, which is too narrow in such halides, and leave out excitons, which lower a real edge and so take back part of that error. In our tests on five, that gap lay from 1.5 eV under the measured edge of absorption to 0.3 above it.", "The remaining notes are on the crystal's structure and ground state.", "The gap of a halide in r²SCAN is typically 25 to 35% too narrow, by our tests."], "values": {"refractive_index_at_long_wavelengths": 1.68, "electronic_permittivity": 2.82, "refractive_index_at_589_nm": 1.7, "refractive_index_at_589_nm_by_polarisation": {"along b": 1.68, "at 37° from c": 1.7, "at 40° from a": 1.72}, "birefringence_at_long_wavelengths": 0.035, "birefringence_at_589_nm": 0.038, "abbe_number": 45, "onset_of_direct_absorption_at_1_per_μm_eV": 6.1, "onset_above_band_gap_eV": 0.05, "onset_of_direct_absorption_at_10_per_μm_eV": 6.56, "direct_absorption_at_589_nm_per_μm": 0, "efficiency_of_an_ideal_solar_cell_0.5_μm_thick_by_direct_absorption_percent": 0.0}, "structure": {"cell": {"a": 7.026, "b": 6.546, "c": 12.919, "beta": 92.95}, "sites": [["Li", "4e", 0.1488, 0.019, 0.3683], ["Ga", "4e", 0.2987, 0.1734, 0.6021], ["Cl", "4e", 0.0699, 0.1894, 0.1903], ["Cl", "4e", 0.1871, 0.6358, 0.0674], ["Cl", "4e", 0.3096, 0.1819, 0.9509], ["Cl", "4e", 0.432, 0.6767, 0.8086]], "relaxed_in": "r²SCAN", "starting_structure": "a calculated one from the Materials Project"}, "ground_state": {"method": "r²SCAN", "program": "dft", "energy_above_hull_meV_per_atom": 0, "magnetic_order": "none"}, "notes_on_the_results": {"notes": ["Every transition is moved up by 0.87 eV, which makes the least direct gap 6.06 eV, as in HSE06. That is also its band gap.", "The transition across r²SCAN's least direct gap, at Γ, is allowed: its Kane energy 2|p|²/m is 1.18 eV, as a mean over polarisations. Another strong transition lies only 0.10 eV higher, and isn't counted.", "Some polarisation reaches 1 per μm at 6.06 eV, and at 6.18 eV all of them do, a spread of 0.11 eV. The first polarisation lies at 16° from a and the last at 11° from c, 87° apart.", "Up to 13 eV, the mean ε₂, smoothed, has peaks of 1.6 at 7.6 eV, 5.1 at 9.3 eV and 4.5 at 11.1 eV."]}, "run_times": {"this_property": ["HSE06 single point with band energies (24 atoms, 8 k-points, bands at 4 k-points): 23 s on 16 vCPUs (AMD EPYC).", "r²SCAN single point with independent-particle optics (24 atoms, 36 k-points, 108 empty bands): 12 min on 4 vCPUs (AMD EPYC).", "r²SCAN single point with independent-particle optics (24 atoms, 36 k-points, 1 k-point for the optics, 61 empty bands): 12 s on 16 vCPUs (AMD EPYC).", "Together these used 57 vCPU-minutes."]}}